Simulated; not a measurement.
{"material": "Pm-3m SrHg(110) on R-3c LaCuO₃(10-14)", "family": "joints between two conductors", "design": {"substrate": "LaCuO3", "film": "SrHg", "fit": 1}, "method": "One abrupt interface between two stoichiometric slabs in vacuum, at 0 K, with the film strained to the substrate. Indices are on the axes of each space group's standard setting. Each crystal was relaxed beforehand in r²SCAN+rVV10 in VASP. The learned potential PET-MAD ranked its faces and endings, and with D3 chose the arrangement, and but for magnetic metals and some other magnets set the film's thinning and inner displacements and each slab's far face, which DFT holds as they are. r²SCAN+rVV10 in our DFT code (PAW, 480 eV, dipole correction) relaxed up to 6 Å on each side of the interface, and the same atoms of each slab alone, for up to three pairs of endings. The values are those of the pair with the highest work of separation less the cost of its two cuts, which is the potential's less what the bare slabs gain in DFT.", "check_against_measurements": {"summary": "The works were compared with published values for 30 pairs. The 6 pairs of solid elements, whose values rest on estimated surface energies, were 0.27 J/m² off (root mean square), but the 24 of a metal on a carbide, nitride or boride, mostly measured as liquid drops and then raised by 28% (the median by which the solid metals' calculated surface energies exceed their liquids' measured surface tensions), were 1.3 J/m² too high on average, and their differences hardly beat predicting none (1.15 against 1.26 J/m²). The work functions of 41 faces, nearly all of elements, were 0.31 eV off, and 0.11 eV too low on average. Works between other compounds, and the distance, are unchecked. About a fifth of the library was added after this comparison: most of its magnets, ordered alloys and semimetals, every crystal of over 24 atoms, and those with Pr, Nd or a noble gas.", "properties": {"work of separation": {"bar": "missed, with an error in a change of 1.18 J/m², against a bar of 0.45 and 1.44 for predicting no change", "least_change_taken_as_resolved": "1.45 J/m²"}, "contact potential": {"bar": "missed, with an error in a change of 0.41 eV, against a bar of 0.30 and 0.82 for predicting no change", "least_change_taken_as_resolved": "0.45 eV"}}}, "warnings": ["Nothing tests how far the two crystals would react in time, or whether this interface could be grown. Other faces, endings or oxygen contents can give very different values."], "caution": "Some of these results are doubtful; see the notes after them.", "substrate": {"formula": "LaCuO3", "space_group": "R-3c", "lattice_lengths_A": [5.47, 5.47, 13.144], "face": "(10-14)", "cells_in_the_ending": 1, "outer_planes_before_relaxing": "O₂, La₂Cu₂O₂ at 1.5 Å, O₄ at 2.8 Å (the cut goes through a plane of O₄, and leaves it partly filled, with O₂)", "on_the_relaxed_bare_face": "each element's outermost atom lies at a depth of 0.0 Å for O, 1.0 Å for Cu and 1.0 Å for La", "bare_work_function_eV": 5.97}, "film": {"formula": "SrHg", "space_group": "Pm-3m", "lattice_lengths_A": [3.949, 3.949, 3.949], "face": "(110)", "cells_in_the_ending": 1, "outer_planes_before_relaxing": "SrHg, SrHg at 2.8 Å", "on_the_relaxed_bare_face": "each element's outermost atom lies at a depth of 0.0 Å for Sr and 0.4 Å for Hg", "note": "The lattice lengths are the unstrained crystal's, and the bare levels the strained film's.", "bare_work_function_eV": 2.96}, "fit": "2 cells of SrHg(110) on 1 of LaCuO₃(10-14), with [1-10] along [1-210], in 42.0 Å² and 70 atoms; the film is strained by −2.1% and −2.7% in the plane and +1.7% along its normal", "values": {"work_of_separation_J_per_m2": 3.47, "shortest_distance_across_A": 2.35, "contact_potential_eV": -3.01}, "standard_errors": {}, "definitions": {"work_of_separation_J_per_m2": "The energy to part the interface into two relaxed slabs, with the film still strained.", "shortest_distance_across_A": "The shortest distance between an atom of the substrate and one of the film.", "contact_potential_eV": "The film's work function less the substrate's, on the bare faces that join."}, "search": ["the learned potential PET-MAD, with D3's dispersion, relaxed 32 placings of 2 pairs of endings, and has a work of separation of 3.57 J/m² for this one", "LaCuO₃ ends, before relaxing and in one cell of its face, in O₂, La₂Cu₂O₂ at 1.5 Å, O₄ at 2.8 Å (the cut goes through a plane of O₄, and leaves it partly filled, with O₂)", "SrHg ends, before relaxing and in one cell of its face, in SrHg, SrHg at 2.8 Å"], "other_endings": ["in the same DFT with LaCuO₃ ending in O₂, La₂Cu₂O₂ at 1.2 Å, O₄ at 2.6 Å (the cut goes through a plane of O₄, and leaves it partly filled, with O₂), which ranks 0.13 J/m² behind: contact potential −2.99 eV and work of separation 3.22 J/m², with a bare work function of 5.95 eV for LaCuO₃ and Sr–O nearest across (its joined cell's furthest atom, of O, moved 2.33 Å; less sure, for a rearranged joined cell)"], "bonding": "shortest distance across 2.35 Å (Sr–O, the film's atom first); contacts within 1.17 times their covalent radii and 0.7 Å of both atoms' shortest: Sr–O 14.3 per nm² at 2.35–2.38 Å", "structure": {"cell_A": [[5.47, 0.0, 0.0], [0.0, 7.687, 0.0], [0.0, 0.0, 40.32]], "symbols": "O O La La Cu Cu O O O O O O La La Cu Cu O O O O O O La La Cu Cu O O O O O O La La Cu Cu O O O O O O La La Cu Cu O O O O Sr Hg Sr Hg Sr Hg Sr Hg Sr Hg Sr Hg Sr Hg Sr Hg Sr Hg Sr Hg", "substrate_atoms": 50, "positions_from_the_learned_potential_A": [[4.43, 3.68, 7.01], [4.43, 7.63, 7.06], [5.31, 5.65, 8.05], [5.38, 1.81, 8.11], [2.83, 3.72, 7.99], [2.81, 7.59, 7.99], [2.88, 5.66, 8.11], [2.45, 1.82, 8.05], [1.28, 7.43, 9.1], [4.1, 3.58, 9.55], [1.38, 3.9, 9.22], [4.01, 0.06, 9.65], [2.73, 1.82, 10.75], [2.7, 5.65, 10.67], [0.02, 7.6, 10.75], [0.0, 3.75, 10.77], [0.28, 1.84, 10.77], [5.24, 5.68, 10.71], [4.01, 3.59, 12.05], [1.5, 7.4, 11.92], [4.23, 0.11, 12.21], [1.24, 3.95, 12.21], [0.0, 5.72, 13.43], [0.0, 1.87, 13.43], [2.73, 3.79, 13.43], [2.73, 7.64, 13.43], [2.99, 5.72, 13.43], [2.48, 1.87, 13.43], [1.34, 7.45, 14.83], [4.18, 3.64, 14.7], [1.5, 3.99, 14.99], [4.03, 0.12, 14.84], [2.75, 1.91, 15.97], [2.76, 5.77, 15.99], [5.45, 7.65, 16.19], [0.01, 3.8, 16.19], [0.27, 1.88, 16.18], [5.25, 5.73, 16.21], [3.97, 3.66, 17.44], [1.34, 7.55, 17.96], [4.0, 0.09, 17.51], [1.3, 3.88, 18.03], [5.37, 5.73, 18.7], [5.41, 1.88, 18.67], [2.81, 3.81, 19.06], [2.81, 7.62, 19.07], [1.37, 5.75, 20.58], [1.38, 1.87, 20.56], [4.29, 3.79, 20.2], [4.28, 7.65, 20.23], [0.78, 7.65, 33.31], [3.51, 1.88, 33.08], [3.51, 7.65, 30.36], [0.78, 1.89, 30.49], [0.78, 7.65, 27.58], [3.51, 1.89, 27.58], [3.53, 7.65, 24.72], [0.81, 1.89, 24.86], [0.65, 7.66, 21.73], [3.4, 1.88, 21.94], [0.78, 3.81, 33.31], [3.51, 5.73, 33.08], [3.51, 3.81, 30.36], [0.78, 5.73, 30.49], [0.78, 3.81, 27.58], [3.51, 5.73, 27.58], [3.53, 3.8, 24.71], [0.81, 5.72, 24.86], [0.66, 3.8, 21.7], [3.4, 5.72, 21.96]], "relaxed_positions_A": [[4.43, 3.68, 7.01], [4.43, 7.63, 7.06], [5.31, 5.65, 8.05], [5.38, 1.81, 8.11], [2.83, 3.72, 7.99], [2.81, 7.59, 7.99], [2.88, 5.66, 8.11], [2.45, 1.82, 8.05], [1.28, 7.43, 9.1], [4.1, 3.58, 9.55], [1.38, 3.9, 9.22], [4.01, 0.06, 9.65], [2.73, 1.82, 10.75], [2.7, 5.65, 10.67], [0.02, 7.6, 10.75], [0.0, 3.75, 10.77], [0.28, 1.84, 10.77], [5.24, 5.68, 10.71], [4.01, 3.59, 12.05], [1.5, 7.4, 11.92], [4.23, 0.11, 12.21], [1.24, 3.95, 12.21], [0.0, 5.72, 13.43], [0.0, 1.87, 13.43], [2.73, 3.79, 13.43], [2.73, 7.64, 13.43], [2.99, 5.72, 13.43], [2.48, 1.87, 13.43], [1.33, 7.45, 14.83], [4.16, 3.64, 14.7], [1.49, 3.99, 14.99], [4.02, 0.12, 14.83], [2.74, 1.92, 15.97], [2.75, 5.78, 15.99], [5.44, 7.65, 16.2], [-0.0, 3.8, 16.21], [0.25, 1.88, 16.19], [5.24, 5.73, 16.21], [3.97, 3.67, 17.44], [1.33, 7.55, 17.97], [4.0, 0.1, 17.51], [1.29, 3.87, 18.04], [5.36, 5.73, 18.72], [5.41, 1.88, 18.69], [2.81, 3.81, 19.08], [2.8, 7.62, 19.09], [1.36, 5.74, 20.61], [1.38, 1.86, 20.59], [4.29, 3.8, 20.22], [4.27, 7.64, 20.25], [0.78, 7.64, 33.27], [3.51, 1.88, 33.04], [3.51, 7.64, 30.33], [0.78, 1.88, 30.46], [0.78, 7.65, 27.54], [3.51, 1.88, 27.54], [3.52, 7.65, 24.72], [0.79, 1.88, 24.9], [0.64, 7.65, 21.77], [3.4, 1.88, 21.91], [0.78, 3.8, 33.27], [3.51, 5.72, 33.04], [3.51, 3.8, 30.33], [0.78, 5.73, 30.46], [0.78, 3.8, 27.54], [3.51, 5.72, 27.54], [3.52, 3.8, 24.71], [0.79, 5.72, 24.9], [0.66, 3.8, 21.73], [3.39, 5.73, 21.92]], "largest_force_eV_per_A": 0.009}, "notes_on_the_results": {"warnings": ["The joined cell has rearranged, moving an atom of O in LaCuO₃ by 2.4 Å, and another search could end elsewhere.", "The crystals have begun to react or mix, and the values include that. These atoms have lost at least half of their shortest bonds to their own crystal, and are bonded to the other: 2 O of LaCuO₃ (from Cu to Sr)."]}, "run_times": ["structure search with the learned potential PET-MAD and D3 (70 atoms): 188 s on 16 vCPUs (AMD EPYC).", "r²SCAN+rVV10 relaxation of a slab in our DFT code, 5 runs (20 to 70 atoms): 46 to 221 s each on 16 vCPUs (AMD EPYC).", "r²SCAN+rVV10 single point of a slab in our DFT code, 5 runs (20 to 70 atoms): 15 to 130 s each on 16 vCPUs (AMD EPYC)."]}